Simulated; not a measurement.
{"formula": "CaNi2Sn3", "space_group": "C2/m", "property": "electric field gradients and quadrupole couplings", "method": {"name": "r²SCAN", "program": "our DFT code", "known_error": "In our tests on 74 crystals, 83 quadrupole couplings of various elements lay typically 10% from the measured ones, and within 25% four times in five, though small ones can be far off."}, "notes": ["The gradients are for atoms at rest. Vzz is the tensor's principal value of largest size. A coupling is the size of eQVzz/h, for the isotope's tabulated quadrupole moment Q (Stone, IAEA, INDC(NDS)-0833, 2021). A site's number counts its element's sites in the structure's order.", "Spin–orbit coupling is left out, which can move the gradients at and beside Sn. In our tests it moved some heavy elements' by next to nothing, and Bi's in Bi₂Se₃ by over half."], "caution": "Some of these results are doubtful; see the notes after them.", "structure": {"cell": {"a": 16.94, "b": 4.286, "c": 10.686, "beta": 108.96}, "sites": [["Ca", "2a", 0, 0, 0], ["Ca", "4i", 0.1541, 0, 0.7031], ["Ni", "4i", 0.1971, 0, 0.1167], ["Ni", "4i", 0.3629, 0, 0.5692], ["Ni", "4i", 0.4852, 0, 0.2311], ["Sn", "2d", 0, 0.5, 0.5], ["Sn", "4i", 0.0444, 0, 0.3408], ["Sn", "4i", 0.2274, 0, 0.3797], ["Sn", "4i", 0.3346, 0, 0.062], ["Sn", "4i", 0.3734, 0, 0.8193]], "relaxed_in": "r²SCAN", "starting_structure": "a calculated one from the Alexandria database"}, "values": {"sites": {"Ca1": {"Vzz_1e21_V_per_m2": -1.68, "asymmetry": 0.62, "Vzz_axis": "at 25° to its shortest bond (to Ni)", "isotope": "43Ca", "quadrupole_coupling_size_MHz": 1.66, "highest_NQR_line_MHz": 0.341}, "Ca2": {"Vzz_1e21_V_per_m2": 1.19, "asymmetry": 0.12, "Vzz_axis": "along c", "isotope": "43Ca", "quadrupole_coupling_size_MHz": 1.18, "highest_NQR_line_MHz": 0.252}, "Ni1": {"Vzz_1e21_V_per_m2": 2.14, "asymmetry": 0.64, "isotope": "61Ni", "quadrupole_coupling_size_MHz": 8.39, "highest_NQR_line_MHz": 4.47}, "Ni2": {"Vzz_1e21_V_per_m2": -2.35, "asymmetry": 0.35, "isotope": "61Ni", "quadrupole_coupling_size_MHz": 9.19, "highest_NQR_line_MHz": 4.69}, "Ni3": {"Vzz_1e21_V_per_m2": -2.35, "asymmetry": 0.11, "isotope": "61Ni", "quadrupole_coupling_size_MHz": 9.21, "highest_NQR_line_MHz": 4.61}, "Sn1": {"Vzz_1e21_V_per_m2": -12.3, "asymmetry": 0.44}, "Sn2": {"Vzz_1e21_V_per_m2": 22.0, "asymmetry": 0.16}, "Sn3": {"Vzz_1e21_V_per_m2": -9.05, "asymmetry": 0.9}, "Sn4": {"Vzz_1e21_V_per_m2": -8.23, "asymmetry": 0.13}, "Sn5": {"Vzz_1e21_V_per_m2": 7.05, "asymmetry": 0.52}}}, "ground_state": {"method": "r²SCAN", "program": "our DFT code", "energy_above_hull_meV_per_atom": 105, "magnetic_order": "none"}, "notes_on_the_results": {"notes": ["The gradient at Ni1, Ni2 and Ni3 is less sure than the known error says. In our repeats of gradients over 0.3 × 10²¹ V/m² that passed our other checks, our DFT code's and VASP's sizes differed by over a quarter at 17 of 48 sites of Ni and 12 of 44 of Ir, against 4% of all others.", "At Ni1, Ni2, Ni3, Sn1, Sn2, Sn3, Sn4 and Sn5, a coarser mesh of k-points may change the gradient by up to a quarter, or by 0.04 × 10²¹ V/m² where it is small.", "Where the asymmetry is near 1, Vzz's sign and axis say little."]}, "run_times": {"this_property": ["Our DFT code, r²SCAN single point with electric field gradients, 2 runs (18 atoms): 73 s (480 k-points) and 1.7 min (288 k-points) on 16 vCPUs (Intel Xeon)."]}}